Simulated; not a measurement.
{"formula": "CoPdP", "space_group": "P4/nmm", "property": "Bader charges", "method": {"name": "r²SCAN, with Bader's analysis of the density", "program": "our DFT code", "known_error": "In our tests on over 100 crystals, our DFT code's and VASP's mean charges of an element differed by 0.01 e in the median, and by about 0.3 e at most, in perchlorates, where our DFT code's match a calculation with all the electrons."}, "notes": ["A Bader charge is not an oxidation state: in a salt it's usually smaller, and in an alloy it also counts how the atoms share the space.", "Our own script averages the atoms' charges, and gives any maximum of the density on a bond between two like atoms of a non-metal or metalloid to those atoms.", "Electrons between the atoms, as in an electride, count as an atom's unless the density has a maximum there."], "structure": {"origin_choice": 2, "cell": {"a": 3.584, "c": 5.801}, "sites": [["Co", "2a", 0.75, 0.25, 0], ["Pd", "2c", 0.25, 0.25, 0.3809], ["P", "2c", 0.25, 0.25, 0.7806]], "relaxed_in": "r²SCAN", "starting_structure": "a calculated one from the Materials Project"}, "values": {"mean_charges_e": {"Co": 0.17, "Pd": 0.06, "P": -0.22}, "mean_basin_volumes_Å3": {"Co": 9.6, "Pd": 14.9, "P": 12.7}}, "ground_state": {"method": "r²SCAN", "program": "our DFT code", "energy_above_hull_meV_per_atom": 0, "magnetic_order": "none"}, "run_times": {"this_property": ["Our DFT code, r²SCAN single point with Bader charges (6 atoms, 1,210 k-points): 12 s on 4 vCPUs (AMD EPYC)."]}}